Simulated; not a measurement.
{"formula": "Au3Zn13", "space_group": "Amm2", "property": "Mössbauer parameters", "of": {"nucleus": "197Au"}, "method": {"name": "r²SCAN", "program": "dft", "known_error": "Those of linear gold(I) were 11 to 38% too small, and those of square-planar gold(III) up to 1.9 mm/s off, most of all where the measured one is near zero."}, "notes": ["Spin–orbit coupling is left out, which can move the gradients at and beside Au. In our tests it moved some heavy elements' by next to nothing, and Bi's in Bi₂Se₃ by over half.", "The line was fitted to shifts from −1.47 to +2.45 mm/s, so one outside that range may be further off."], "caution": "Some of these results are doubtful; see the notes after them.", "values": {"sites": {"Au1": {"isomer_shift_mm_per_s": null, "quadrupole_splitting_mm_per_s": 0.08}, "Au2": {"isomer_shift_mm_per_s": null, "quadrupole_splitting_mm_per_s": 0.19}}}, "structure": {"cell": {"a": 7.741, "b": 7.753, "c": 7.876}, "sites": [["Au", "2a", 0, 0, 0], ["Au", "4c", 0.2577, 0, 0.2795], ["Zn", "2a", 0, 0, 0.5228], ["Zn", "2b", 0.5, 0, 0.0192], ["Zn", "2b", 0.5, 0, 0.5294], ["Zn", "4c", 0.2531, 0, 0.7675], ["Zn", "4d", 0, 0.2457, 0.2616], ["Zn", "4e", 0.5, 0.2433, 0.7749], ["Zn", "8f", 0.2529, 0.2489, 0.024]], "relaxed_in": "r²SCAN", "starting_structure": "a calculated one from the Alexandria database"}, "ground_state": {"method": "r²SCAN", "program": "dft", "energy_above_hull_meV_per_atom": 60, "magnetic_order": "none"}, "notes_on_the_results": {"notes": ["The parameters are for atoms at rest. Velocities are for the γ ray of 77.3 keV. The splitting has the sign of eQVzz, for the ground level's tabulated quadrupole moment Q of +547 mb (Stone, IAEA, INDC(NDS)-0833, 2021). A site's number counts its element's sites in the structure's order.", "At Au1 the isomer shift comes out as +2.42 mm/s.", "At Au1, a coarser mesh of k-points changes the quadrupole splitting by 0.06 mm/s.", "So its gradient, in 10²¹ V/m², isn't given as a value: Vzz = +0.66 along c and η = 0.84.", "At Au2 the isomer shift comes out as +2.63 mm/s.", "At Au2, a coarser mesh of k-points changes the quadrupole splitting by 0.10 mm/s.", "So its gradient, in 10²¹ V/m², isn't given as a value: Vzz = +1.72 along a and η = 0.42.", "By Löwdin's projections in the DFT code, Au1's d orbitals hold 9.77 electrons, and dxy + dx²−y² − (dxz + dyz)/2 − dz² is 0.00, with z along the axis of Vzz; Au2's d orbitals hold 9.77 electrons, and dxy + dx²−y² − (dxz + dyz)/2 − dz² is 0.00, with z along the axis of Vzz. These counts move charge from anions to cations, so they compare only between sites with like neighbours, and to about 0.03 electron. A positive imbalance makes Vzz more positive, but uneven p orbitals, which aren't counted, often outweigh it.", "The isomer shift is against a source in Pt, from the density at the nucleus by a straight line that is fitted to the measured shifts of 12 sites. It misses those by nearly a fifth of their range, so the shift isn't given as a value."]}, "run_times": {"this_property": ["r²SCAN single point with electric field gradients (16 atoms, 768 k-points): 1.9 min on 4 vCPUs (Intel Xeon).", "r²SCAN single point with electric field gradients on a coarser k-mesh as a check (16 atoms, 392 k-points): 52 s on 4 vCPUs (Intel Xeon).", "r²SCAN single point (16 atoms, 392 k-points): 63 s on 16 vCPUs (Intel Xeon).", "Together these used 28 vCPU-minutes."]}}